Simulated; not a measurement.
{"formula": "CrV2S4", "space_group": "C2/m", "property": "phonon-limited electrical resistivity", "method": {"name": "An attempt at harmonic phonons and their coupling to each spin's electrons by linear response in PBEsol, without spin–orbit coupling, and then at the Boltzmann equation with the spins held as they came out, whose result our own script scales to the converged plasma energies", "program": "dft"}, "notes": ["Magnons and disorder of the spins are left out. They add to the resistivity and mix the two spins' currents, the more so the nearer the ordering temperature is, which isn't calculated here.", "These numbers are for spins that are held in order, which can itself make directions differ. If the real crystal orders only below 300 K, or not at all, then at 300 K its current isn't polarised, and any disordered moments may scatter more than the phonons do.", "It's in PBEsol since we don't run r²SCAN's linear response on magnets.", "The remaining notes are on the crystal's structure and ground state.", "r²SCAN can give a metal moments that are too large, or that the real one lacks, and can choose the wrong order."], "caution": "Some of these results are doubtful; see the notes after them.", "values": {"resistivity_300K_microohm_cm": null}, "structure": {"cell": {"a": 12.551, "b": 3.399, "c": 6.001, "beta": 116.35}, "sites": [["Cr", "2a", 0, 0, 0], ["V", "4i", 0.2615, 0, 0.2997], ["S", "4i", 0.1137, 0, 0.4436], ["S", "4i", 0.3672, 0, 0.0262]], "relaxed_in": "r²SCAN", "starting_structure": "a calculated one from the Materials Project"}, "ground_state": {"method": "r²SCAN", "program": "dft", "energy_above_hull_meV_per_atom": 16, "magnetic_order": "antiferromagnetic"}, "notes_on_the_results": {"notes": ["No value is given. PBEsol loses or turns 55% of its moments, so the response would be of another state than the ground state's. Either state may be the real one.", "The run's numbers follow all the same. They may be far off.", "The DFT code relaxed the crystal again in PBEsol, starting from the ground state's magnetic order, where its volume is 12.3% smaller, its cell's proportions change by 6% and its atoms move by up to 0.14 Å. The moments within its atoms' spheres are 63% below the ground state's. Linear response gave its harmonic phonons and their coupling to each spin's electrons, on a mesh that stands for a supercell 11 Å wide.", "With the spins held as they came out, the Boltzmann equation gives a perfect crystal 143 μΩ cm from phonons at 300 K, as the inverse of its mean conductivity. Its principal values are 102, 168 and 188. The mean free path, weighted by the current, is 2.62 nm. That is so short that a real crystal's resistivity would begin to saturate.", "Carriers, in PBEsol: those of each spin have a plasma energy of 1.22 eV and 0.22 states per eV per atom, with λ = 0.39 and λ_tr = 0.41. λ_tr counts each collision by how much it turns the current.", "The two spins conduct alike along every direction, so the current isn't polarised.", "By Drude's formula, the resistivity is scaled from the plasma energies on the Fermi surface's mesh to the converged ones. On half as many points along each axis of that mesh, it differs by up to 8%. For any spin that carries much of the current, the full mesh's density of states is within 3% of the converged one. The phonons' own mesh wasn't refined. At q = (0.25, 0.25, 0), q = (0.25, 0.25, −0.5), q = (0.75, −0.25, 0) and q = (−0.75, 0.25, 0.5) in the reciprocal axes of the cell that is given, where a distortion would double the magnetic cell, the phonons are merely interpolated, so an instability there could be missed.", "The remaining notes are on the crystal's structure and ground state.", "In its magnetic order, a distortion strains the crystal by up to 0.5% and shifts atoms by up to 0.02 Å, which is averaged out in the structure that is given.", "The ground state's bands, in r²SCAN, touch or overlap only slightly, and that functional can close a real gap."], "on_the_method": {"known_error": "It leaves out magnons and disorder of the spins, and in our tests it gave 0.24 to 0.79 times the measured resistivities of seven magnets that are ordered at 300 K, and Fe's current a polarisation of 21%, against 77% measured in a film (arXiv:2412.20531). Those runs had passed the checks that this one failed."}}, "run_times": {"this_property": ["PBEsol single point (14 atoms, 48 k-points, spin-polarised): 38 s on 4 vCPUs (Intel Xeon).", "PBEsol single point (14 atoms, 512 k-points, spin-polarised): 24 s on 16 vCPUs (AMD EPYC).", "PBEsol relaxation, 2 runs (14 atoms, spin-polarised): 11 s (216 k-points, 3 steps) and 19 s (180 k-points, 9 steps) on 16 vCPUs (AMD EPYC).", "PBEsol DFPT electron–phonon coupling with its ground state and Boltzmann resistivity (14 atoms, 216 k-points, 8-point q-mesh, 4,096-point fine k- and q-mesh, spin-polarised): 2.9 h on 60 vCPUs (Intel Xeon).", "Together these used 174 vCPU-hours."]}}